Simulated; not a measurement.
{"material": "amorphous H₃₈Si₃₄N₂₈ at 1.779 g/cm³", "nominal_atomic_percent": {"H": 38.0, "N": 28.0, "Si": 34.0}, "how_its_cells_were_made": "Learned potentials (NEPs) cooled 6 melts of about 136 atoms (starting temperature 3100 to 3700 K) at 7.4 to 27 K/ps, at the stated density. Of several coolings of each, the amorphous one of lowest energy was annealed by the learned potential PET-MAD. The amorphous ones were 6 from the NEP fitted to PBEsol. VASP, in r²SCAN+rVV10 without spin, then relaxed each glass's atoms at 0 K. Springs hindered gas molecules from forming while it was hot. The density is an input. So fast a quench leaves far more dangling bonds than a real film has, and the composition may really crystallise or unmix.", "cell": "Number 5 of 6. One cell's values scatter about the glass's.", "atoms_in_the_cell": {"H": 52, "N": 38, "Si": 47}, "structure": {"method": "A learned potential's quench, last relaxed in r²SCAN+rVV10 by our DFT code.", "cubic_cell_side_angstrom": 12.114, "positions_angstrom": {"H": [[9.28, 3.25, 6.94], [8.23, 8.46, 7.1], [2.17, 0.06, 0.67], [8.32, 2.13, 10.76], [7.76, 10.26, 11.45], [6.71, 7.3, 11.69], [11.17, 9.57, 6.64], [0.57, 9.82, 3.67], [6.47, 0.46, 2.77], [5.63, 7.15, 8.13], [4.6, 4.13, 5.94], [11.38, 10.64, 1.8], [4.54, 1.11, 11.85], [9.64, 0.57, 0.18], [1.78, 4.21, 2.74], [1.96, 2.06, 2.02], [3.95, 5.54, 8.23], [10.5, 8.42, 3.07], [4.47, 2.69, 10.03], [2.38, 8.75, 4.57], [7.84, 0.48, 9.17], [0.92, 2.24, 4.83], [7.05, 3.83, 5.79], [5.18, 9.84, 11.14], [4.06, 0.36, 3.22], [2.81, 6.21, 1.86], [1.46, 11.96, 10.56], [7.98, 4.67, 1.47], [8.41, 7.82, 4.6], [1.25, 9.82, 0.67], [10.09, 2.95, 12.06], [2.48, 4.97, 11.19], [4.26, 7.25, 10.66], [2.88, 3.98, 8.91], [8.57, 5.74, 11.73], [8.21, 5.96, 6.14], [10.71, 11.07, 4.28], [7.19, 4.53, 10.37], [5.24, 11.43, 9.28], [0.09, 6.93, 5.78], [1.23, 6.6, 0.4], [9.62, 0.97, 2.66], [8.33, 6.08, 8.87], [5.55, 6.22, 1.68], [11.82, 3.23, 6.7], [2.46, 8.9, 10.96], [11.07, 5.84, 8.44], [7.89, 10.11, 1.98], [2.7, 0.73, 4.89], [2.98, 2.91, 4.6], [7.62, 3.87, 8.13], [0.53, 0.11, 3.35]], "N": [[9.05, 8.08, 10.76], [11.2, 6.12, 1.92], [10.82, 1.31, 10.15], [3.46, 11.1, 6.7], [7.88, 1.4, 5.73], [6.93, 9.41, 9.18], [11.99, 1.41, 0.64], [3.52, 7.37, 6.56], [4.64, 7.49, 3.82], [5.71, 9.32, 6.66], [11.21, 6.17, 11.05], [9.43, 10.54, 9.38], [0.53, 4.1, 9.66], [4.05, 9.13, 8.84], [8.6, 7.58, 1.46], [7.83, 11.07, 7.09], [2.08, 7.1, 9.04], [11.13, 8.39, 0.47], [9.75, 4.04, 9.73], [9.92, 0.81, 7.59], [4.3, 4.73, 3.37], [0.3, 4.16, 0.32], [10.41, 2.15, 4.93], [9.37, 5.43, 3.77], [2.25, 2.39, 11.52], [0.72, 11.38, 5.82], [10.7, 3.38, 2.46], [11.82, 11.3, 8.55], [5.73, 11.73, 5.16], [11.69, 8.73, 9.82], [1.43, 9.45, 7.81], [6.91, 5.64, 3.8], [11.97, 4.64, 4.56], [5.51, 2.28, 4.38], [2.19, 6.19, 4.44], [11.43, 10.97, 11.38], [1.62, 5.11, 6.99], [8.11, 3.0, 3.49]], "Si": [[3.22, 7.57, 4.82], [4.32, 3.53, 4.6], [11.89, 9.93, 0.59], [9.7, 2.55, 10.5], [8.16, 4.67, 9.26], [2.23, 0.09, 6.13], [10.99, 0.46, 11.69], [7.22, 9.47, 7.45], [7.09, 2.71, 4.84], [8.05, 4.65, 2.94], [10.91, 5.0, 3.21], [0.89, 5.74, 5.46], [8.81, 11.8, 8.36], [1.47, 3.89, 11.14], [2.71, 5.32, 3.04], [1.63, 1.44, 0.72], [11.14, 10.34, 9.78], [8.16, 7.14, 11.97], [5.37, 9.09, 3.27], [5.4, 10.02, 9.69], [9.67, 2.26, 3.37], [11.2, 5.07, 9.69], [11.42, 0.84, 8.52], [0.57, 7.95, 8.39], [2.77, 6.24, 7.69], [10.29, 7.65, 1.82], [0.18, 10.4, 7.13], [8.24, 6.36, 4.71], [7.12, 12.05, 5.97], [11.86, 3.05, 5.22], [5.39, 0.65, 3.76], [3.68, 1.67, 10.76], [12.07, 5.88, 0.44], [8.29, 9.55, 10.26], [5.38, 6.09, 3.14], [4.67, 10.28, 5.5], [1.56, 3.86, 8.24], [0.08, 11.11, 4.23], [3.15, 8.0, 10.01], [2.46, 0.14, 9.51], [1.44, 1.55, 7.87], [11.4, 2.98, 0.97], [7.29, 8.75, 2.12], [2.85, 10.35, 8.14], [4.77, 8.13, 7.43], [10.77, 7.84, 10.95], [9.44, 1.91, 6.35]]}}, "density": {"method": "It's an input.", "g_per_cm3": 1.78}, "pressure": {"method": "The static pressure at that density, in r²SCAN+rVV10 by our DFT code.", "known_error": "It was within 1.5 GPa of VASP's in 19 films. It depends on the quench, and isn't a prediction of a deposited film's stress.", "gpa": -0.2}, "thermal_conductivity": {"method": "Calculated by the harmonic theory of Allen and Feldman, in r²SCAN+rVV10 without spin, by our plane-wave PAW DFT code. That relaxed the cell's atoms again at its volume, to 0.003 eV/Å, and found its force constants by perturbation theory, at 500 eV and the k-point (¼, ¼, ¼). They were interpolated to 4×4×4 wavevectors, with the long-ranged forces of the Born charges. A mode's diffusivity sums its couplings to the others by the heat flux, and we gave that sum's delta function a Gaussian's standard deviation of 1.7 meV, which is four spacings of the lower half of the modes. The modes have Bose–Einstein statistics, and the structure is frozen at every temperature. Anharmonicity, the long free paths of sound waves, any electrons' heat and a film's interfaces are left out.", "known_error": "It failed its check, and can read far too low. For 17 films of silicon nitride, silicon and carbon at room temperature, it gave a median 0.7 of the measured value, and 0.4 to 1.0 for eight in ten. It told them apart no better than one constant does. Hydrogenated silicon came out at a third of the measured value, and a bulk diamond-like carbon at under a tenth. Three carbon films read 0.8 to 1.5 at room temperature, and 0.4 to 0.9 at 100 K.", "at_300_k_w_per_m_k": 0.497, "along_x_y_and_z_at_300_k_w_per_m_k": [0.486, 0.575, 0.43], "by_temperature_w_per_m_k": {"100 K": 0.238, "150 K": 0.332, "200 K": 0.401, "250 K": 0.454, "300 K": 0.497, "400 K": 0.559, "500 K": 0.598, "600 K": 0.624}}, "dielectric_response": {"method": "Perturbation theory in r²SCAN+rVV10 by our DFT code, on a shifted 2×2×2 mesh, with the ions' part from the harmonic modes at Γ. One soft mode can dominate that part in a cell.", "known_error": "These weren't checked against measurements, and defect levels in a quenched cell's gap can inflate them. In 16 cells the electronic constant was a median 7% above that of a method in VASP, and the static one 11%.", "electronic_dielectric_constant": 3.71, "static_dielectric_constant": 6.24, "mean_born_charges_e": {"H": -0.42, "N": -2.34, "Si": 2.35}}, "run_times": ["r²SCAN+rVV10 relaxation, perturbation theory with a field and Allen–Feldman sums in our DFT code (137 atoms): 1,826 s on 16 vCPUs (AMD EPYC)."]}